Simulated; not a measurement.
{"formula": "Ni2MnSnO6", "space_group": "R3", "property": "surface energy and band edges", "of": {"face": "(0 0 0 1)", "terminations": ["Sn, with 3 O at 0.93 Å beneath it as cut", "Ni, with 3 O at 0.87 Å and Mn at 1.80 Å beneath it as cut"]}, "method": {"name": "r²SCAN+U (U = 2.4 eV on Ni and 1.7 eV on Mn) on a slab, with HSE06 for the band edges that are marked so", "program": "dft"}, "notes": ["The cut breaks 13.4 Ni–O (2.10 Å) and 13.4 Sn–O (2.13 Å) bonds per nm², for the two new faces together.", "The slab's two sides differ, so its energy and stress are their means, and any pair of numbers is in the order of the terminations.", "With a U, the d or f electrons at a face may have several states, and no other was sought.", "The slab is bare and stoichiometric. A learned potential (PET-OMat) chose its cut and starting positions, from which r²SCAN+U relaxed it, with its middle held.", "The values leave out spin–orbit coupling.", "The remaining notes are on the crystal's structure and ground state.", "In our tests on oxides, the gap in r²SCAN with a U missed measured ones by 0.5 eV on average, and was about as often too wide as too narrow.", "r²SCAN+U can choose the wrong magnetic order, or give one to a crystal that really has none."], "caution": "Some of these results are doubtful; see the notes after them.", "structure": {"cell": {"a": 5.086, "c": 13.675}, "sites": [["Ni", "3a", 0, 0, 0], ["Ni", "3a", 0, 0, 0.4973], ["Mn", "3a", 0, 0, 0.699], ["Sn", "3a", 0, 0, 0.204], ["O", "9b", 0.0331, 0.6931, 0.7674], ["O", "9b", 0.0436, 0.3721, 0.2722]], "relaxed_in": "r²SCAN+U (U = 2.4 eV on Ni and 1.7 eV on Mn)", "starting_structure": "a calculated one from the Alexandria database", "slab": {"atoms": 50, "thickness_A": 22.8, "surface_cell": {"a": 5.09, "b": 5.09, "gamma": 120.0}}}, "values": {"mean_surface_energy_J_per_m2": null, "ionisation_energy_eV": null, "electron_affinity_eV": null}, "ground_state": {"method": "r²SCAN+U", "program": "dft", "energy_above_hull_meV_per_atom": 64, "magnetic_order": "ferrimagnetic"}, "notes_on_the_results": {"notes": ["Those differ slightly, which adds to the error of any difference between the runs, and can by itself fail a check.", "The slab, or the cell that it's set against, may not have kept the crystal's state of spins and orbitals, since the slab has under a quarter of that cell's gap. So its figures are unreliable, and none is given as a value."], "on_the_method": {"known_error": "None applies, since it gives no value."}}, "run_times": {"this_property": ["The learned potential PET-OMat, first guess at the structure, which DFT may not use (10 atoms): 10 s on 4 vCPUs (Intel Xeon).", "The learned potential PET-OMat, screening and relaxations of candidate slabs, 3 runs (at most 96 atoms): from 81 s (1 face) to 3.9 min (14 faces) on 16 vCPUs (AMD EPYC), summing to 6.6 min.", "r²SCAN+U single point, 19 runs (spin-polarised): from 23 s (30 atoms, 16 k-points, cell with vacuum) to 12 min (50 atoms, 110 k-points, cell with vacuum) on 16 vCPUs, summing to 53 min.", "r²SCAN+U single point, 4 runs (spin-polarised): from 51 s (10 atoms, 96 k-points) to 98 s (30 atoms, 16 k-points, cell with vacuum) on 4 vCPUs (Intel Xeon), summing to 4.3 min.", "r²SCAN+U relaxation in a fixed cell, 9 runs (spin-polarised, cell with vacuum): from 35 s (30 atoms, 16 k-points, 5 steps) to 3.5 min (50 atoms, 64 k-points, 5 steps) on 16 vCPUs, summing to 15 min.", "r²SCAN+U single point with band energies (50 atoms, 110 k-points, bands at 38 k-points, spin-polarised, cell with vacuum): 14 min on 16 vCPUs (Intel Xeon).", "r²SCAN+U single point with band energies (10 atoms, 4×4×4 k-mesh, bands at 1 k-point, spin-polarised): 20 s on 4 vCPUs (Intel Xeon).", "HSE06 single point with band energies (10 atoms, 4×4×4 k-mesh, bands at 3 k-points, spin-polarised): 32 s on 16 vCPUs (AMD EPYC).", "HSE06 single point, 4 runs (30 atoms, 16 k-points, spin-polarised, cell with vacuum): 2.6 to 16 min each on 16 vCPUs, summing to 25 min.", "r²SCAN+U relaxation in a fixed cell, 3 runs (spin-polarised, cell with vacuum): from 2.9 min (30 atoms, 16 k-points, 4 steps) to 12 min (50 atoms, 64 k-points, 5 steps) on 16 vCPUs, summing to 23 min.", "r²SCAN+U single point, 2 runs (121 k-points, spin-polarised, cell with vacuum): 7.8 min (30 atoms) and 36 min (50 atoms) on 16 vCPUs (Intel Xeon).", "r²SCAN+U single point (30 atoms, 16 k-points, spin-polarised, cell with vacuum): 6.5 min on 4 vCPUs (Intel Xeon).", "Together these used 49 vCPU-hours.", "These runs were for 4 cuts of its faces together."]}}